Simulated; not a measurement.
{"formula": "CoF3", "space_group": "C2/c", "property": "infrared spectrum", "method": {"name": "r²SCAN+U (U = 2.3 eV on Co), from the harmonic vibrations at Γ and the Born charges, with those charges from Berry phases, and with the electronic permittivity in HSE06", "program": "dft", "known_error": "In our tests of r²SCAN on 200 measured infrared and Raman lines of 41 crystals, half of the frequencies were within 1.6% and nine in ten within 7%, soft ones worst, but no intensity was compared with a measurement; none of those tests was on a magnet."}, "notes": ["In our tests HSE06's electronic permittivity was 5% below the measured one in MnO, and 7 to 25% below PBEsol+U's in four oxides.", "By symmetry, the optical modes are 4Ag + 5Bg, seen in Raman spectra alone; and 6Au + 6Bu, seen in infrared spectra alone.", "The magnetic order has less symmetry than the atoms, and the modes are averaged over its domains, so any splitting that it causes is left out.", "The lines are at their harmonic, transverse frequencies. Stability away from Γ wasn't calculated. Intensities are areas, averaged over directions and for a mole of the formula as it's written. A relative one has the largest as 100, and is null where symmetry forbids the line. Brackets give the direction of the field that is absorbed. Only the main shares of the kinetic energy are given. A line with no motion named may still stretch bonds.", "The remaining notes are on the crystal's structure and ground state.", "In our tests on five chlorides and bromides, the gap in r²SCAN with a U was up to 1.5 eV too narrow. We have tested no fluoride, whose gap may be several eV too narrow.", "r²SCAN+U can choose the wrong magnetic order, or give one to a crystal that really has none.", "With a U, an order of the d orbitals can distort a crystal far more than it really does."], "caution": "Some of these results are doubtful; see the notes after them.", "structure": {"cell": {"a": 8.54, "b": 5.04, "c": 5.253, "beta": 121.89}, "sites": [["Co", "4c", 0.25, 0.25, 0], ["F", "4e", 0, 0.6311, 0.25], ["F", "8f", 0.1917, 0.0623, 0.243]], "relaxed_in": "r²SCAN+U (U = 2.3 eV on Co)", "starting_structure": "a measured one from the Crystallography Open Database"}, "values": {"infrared_active_lines": 12, "strongest_line_cm-1": 521, "its_intensity_km_per_mol": 498, "total_intensity_km_per_mol": 1863, "highest_polar_longitudinal_frequency_cm-1": 690, "lines": [{"frequency_cm-1": 120, "symmetry": "Bg", "relative_intensity": null, "raman_active": true, "kinetic_energy": "F 100%"}, {"frequency_cm-1": 121, "symmetry": "Ag", "relative_intensity": null, "raman_active": true, "kinetic_energy": "F 100%"}, {"frequency_cm-1": 171, "symmetry": "Au (∥ b)", "relative_intensity": 9, "raman_active": false, "kinetic_energy": "F 90%"}, {"frequency_cm-1": 175, "symmetry": "Bu (⊥ b)", "relative_intensity": 4, "raman_active": false, "kinetic_energy": "F 95%"}, {"frequency_cm-1": 204, "symmetry": "Bg", "relative_intensity": null, "raman_active": true, "kinetic_energy": "F 100%", "motion": "stretches Co–F"}, {"frequency_cm-1": 208, "symmetry": "Ag", "relative_intensity": null, "raman_active": true, "kinetic_energy": "F 100%"}, {"frequency_cm-1": 212, "symmetry": "Bu (⊥ b)", "relative_intensity": 34, "raman_active": false, "kinetic_energy": "Co 50%, F 50%"}, {"frequency_cm-1": 217, "symmetry": "Au (∥ b)", "relative_intensity": 0, "raman_active": false, "kinetic_energy": "F 81%, Co 19%"}, {"frequency_cm-1": 225, "symmetry": "Au (∥ b)", "relative_intensity": 16, "raman_active": false, "kinetic_energy": "Co 52%, F 48%"}, {"frequency_cm-1": 239, "symmetry": "Bu (⊥ b)", "relative_intensity": 23, "raman_active": false, "kinetic_energy": "F 58%, Co 42%"}, {"frequency_cm-1": 281, "symmetry": "Bg", "relative_intensity": null, "raman_active": true, "kinetic_energy": "F 100%"}, {"frequency_cm-1": 294, "symmetry": "Ag", "relative_intensity": null, "raman_active": true, "kinetic_energy": "F 100%"}, {"frequency_cm-1": 333, "symmetry": "Bg", "relative_intensity": null, "raman_active": true, "kinetic_energy": "F 100%"}, {"frequency_cm-1": 355, "symmetry": "Au (∥ b)", "relative_intensity": 25, "raman_active": false, "kinetic_energy": "Co 74%, F 26%", "motion": "stretches Co–F"}, {"frequency_cm-1": 367, "symmetry": "Bu (⊥ b)", "relative_intensity": 13, "raman_active": false, "kinetic_energy": "Co 67%, F 33%", "motion": "stretches Co–F"}, {"frequency_cm-1": 385, "symmetry": "Au (∥ b)", "relative_intensity": 2, "raman_active": false, "kinetic_energy": "Co 73%, F 27%"}, {"frequency_cm-1": 387, "symmetry": "Ag", "relative_intensity": null, "raman_active": true, "kinetic_energy": "F 100%", "motion": "stretches Co–F"}, {"frequency_cm-1": 507, "symmetry": "Bu (⊥ b)", "relative_intensity": 82, "raman_active": false, "kinetic_energy": "F 87%", "motion": "stretches Co–F"}, {"frequency_cm-1": 521, "symmetry": "Bu (⊥ b)", "relative_intensity": 100, "raman_active": false, "kinetic_energy": "F 79%, Co 21%", "motion": "stretches Co–F"}, {"frequency_cm-1": 528, "symmetry": "Au (∥ b)", "relative_intensity": 66, "raman_active": false, "kinetic_energy": "F 80%, Co 20%", "motion": "stretches Co–F"}, {"frequency_cm-1": 623, "symmetry": "Bg", "relative_intensity": null, "raman_active": true, "kinetic_energy": "F 100%", "motion": "stretches Co–F"}]}, "ground_state": {"method": "r²SCAN+U", "program": "dft", "energy_above_hull_meV_per_atom": 0, "magnetic_order": "antiferromagnetic"}, "notes_on_the_results": {"notes": ["The second strongest line, at 507 cm⁻¹, is 82% as strong as the strongest, so a small error could make them change places.", "The Born charges, as means over directions and each element's atoms, are 3.84 for Co and −1.28 for F.", "The remaining notes are on the crystal's structure and ground state.", "The crystal's relaxation began in space group R-3c with 8 atoms in the primitive cell, and didn't keep that symmetry."]}, "run_times": {"this_property": ["r²SCAN+U finite-difference Γ-point phonons with their ground state (8 atoms, 168 k-points, spin-polarised): 15 min on 16 vCPUs (Intel Xeon).", "r²SCAN+U single point with Berry-phase polarisation, 25 runs (8 atoms, 6×6×6 k-mesh, spin-polarised): 34 to 65 s each on 16 vCPUs, summing to 19 min.", "HSE06 single point (8 atoms, 48 k-points, spin-polarised): 4.5 min on 16 vCPUs (AMD EPYC).", "HSE06 DFPT permittivity and Born charges with their ground state (8 atoms, 48 k-points, 192-point k-mesh for the field's response in a reduced basis, 3×3×3 k-mesh for the exact exchange in that response, spin-polarised): 27 min on 32 vCPUs (AMD EPYC).", "Together these used 25 vCPU-hours."]}}